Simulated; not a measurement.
{"formula": "Mg3Mn4O7", "space_group": "Immm", "property": "Bader charges", "method": {"name": "r²SCAN+U (U = 1.7 eV on Mn), with Bader's analysis of the density", "program": "our DFT code", "known_error": "In our tests on over 100 crystals, our DFT code's and VASP's mean charges of an element differed by 0.01 e in the median, and by about 0.3 e at most, in perchlorates, where our DFT code's match a calculation with all the electrons."}, "notes": ["Sites are numbered by element in the order of the structure's list, and are given only where an element's atoms differ by 0.05 e or more.", "A Bader charge is not an oxidation state: in a salt it's usually smaller, and in an alloy it also counts how the atoms share the space.", "Our own script averages the atoms' charges, and gives any maximum of the density on a bond between two like atoms of a non-metal or metalloid to those atoms.", "The remaining notes are on the crystal's structure and ground state.", "In our tests on oxides of divalent Mn or Ni, the gap in r²SCAN with a U was mostly too narrow, by up to 1.8 eV.", "r²SCAN+U can choose the wrong magnetic order, or give one to a crystal that really has none."], "values": {"mean_charges_e": {"Mg": 1.75, "Mn": 1.47, "O": -1.59}, "charges_of_unlike_sites_e": {"O1": -1.56, "O2": -1.65, "O3": -1.57, "O4": -1.56}, "mean_basin_volumes_Å3": {"Mg": 4.7, "Mn": 9.3, "O": 13.3}}, "structure": {"cell": {"a": 3.059, "b": 4.356, "c": 21.646}, "sites": [["Mg", "2a", 0, 0, 0], ["Mg", "4i", 0, 0, 0.1412], ["Mn", "4i", 0, 0, 0.2851], ["Mn", "4i", 0, 0, 0.4286], ["O", "2d", 0.5, 0, 0.5], ["O", "4j", 0.5, 0, 0.0703], ["O", "4j", 0.5, 0, 0.2085], ["O", "4j", 0.5, 0, 0.3565]], "relaxed_in": "r²SCAN+U (U = 1.7 eV on Mn)", "starting_structure": "a calculated one from the Materials Project"}, "ground_state": {"method": "r²SCAN+U", "program": "our DFT code", "energy_above_hull_meV_per_atom": 27, "magnetic_order": "antiferromagnetic"}, "run_times": {"this_property": ["Our DFT code, r²SCAN+U single point with Bader charges (28 atoms, 162 k-points, spin-polarised): 42 s on 16 vCPUs (Intel Xeon)."]}}